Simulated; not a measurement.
{"formula": "LaNpCl6", "space_group": "P-6", "property": "orbital make-up of the electronic states", "method": {"name": "r²SCAN+U (U = 1 eV on Np), with Löwdin's projections of the states", "program": "dft", "known_error": "We haven't tested it with a U on an f shell, and without a U another choice of orbitals often changes a share by 10 to 60% of itself, and typically moves a centre by 0.1 eV, or by 0.3 for an early metal's d and 0.7 for a metal's p."}, "notes": ["The DFT code projects the states on free atoms' orbitals, made orthogonal by Löwdin's method, and our own script averages over energy, so counts and shares are approximate.", "A shell's centre is the mean energy of the middle 80% of its filled states, over all its element's atoms, and its marks are the means around their 10% and 90% points. Its count includes its share of the bonds, so a formally empty shell has one too.", "The U lowers the filled states of the shell that it acts on and raises the empty ones, so these figures depend on its size.", "In reality the 5f states of Np are much changed by spin–orbit coupling and by correlation, which are left out, so their figures are only a rough guide.", "The shares of the highest filled and the lowest empty state are means over any states that are degenerate with them. Those within 0.3 eV can differ, since a flatter band nearby can outweigh that state.", "The rest of the states lies in shells that aren't named, such as most elements' outer s, or in no orbital, as between the atoms. Most metals' empty p shells aren't projected on, so their neighbours' counts and shares take in part of that weight.", "The d shells of La and Np are wide enough to take in part of the neighbours' states, so their weight in the filled states can be too high.", "The f shell of La is empty in the free atom, so its count is mixed in from other states, and its weight in the filled states depends much on the projection.", "r²SCAN puts the empty f levels of La too low, so their share of the lowest empty states can be too high.", "The remaining notes are on the crystal's structure and ground state.", "The ground state's moments on neptunium are the spins alone, without the orbital moments that spin–orbit coupling brings. The real moments on neptunium, and their order, may be quite different, or they may vanish.", "With spin–orbit coupling a gap in r²SCAN+U is usually too narrow, so it needn't be nearer the real one than the gap without.", "r²SCAN+U can choose the wrong magnetic order, or give one to a crystal that really has none."], "caution": "The crystal's structure or ground state is in some doubt; see the notes after the results.", "values": {"filled_shells": {"La 5d": {"electrons_per_atom": 1.5, "centre_eV": null, "lower_mark_eV": null, "upper_mark_eV": -2.3}, "La 4f": {"electrons_per_atom": 0.2, "centre_eV": -2.69, "lower_mark_eV": -3.8, "upper_mark_eV": -1.8}, "Np 6d": {"electrons_per_atom": 1.6, "centre_eV": null, "lower_mark_eV": null, "upper_mark_eV": -2.4}, "Np 5f": {"electrons_per_atom": 4.2, "centre_eV": -0.21, "lower_mark_eV": -1.5, "upper_mark_eV": -0.1}, "Cl 3p": {"electrons_per_atom": 5.4, "centre_eV": -2.95, "lower_mark_eV": -4.3, "upper_mark_eV": -1.8}}, "shares_within_0.3_eV_of_the_valence_band_top_percent": {"Np 5f": 93, "Cl 3p": 6, "Np 6d": 1}, "shares_within_0.3_eV_of_the_conduction_band_bottom_percent": {"La 4f": 75, "Np 5f": 20, "La 5d": 2, "Np 6d": 1, "Cl 3p": 1, "the rest": 1}, "shares_of_the_highest_filled_state_percent": {"Np 5f": 86, "Cl 3p": 12, "Np 6d": 2}, "shares_of_the_lowest_empty_state_percent": {"Np 5f": 71, "Np 6d": 10, "La 4f": 9, "La 5d": 4, "Cl 3p": 2, "the rest": 5}, "other_spins_edge_below_the_valence_band_top_eV": 1.5, "other_spins_edge_above_the_conduction_band_bottom_eV": 0.1, "top_and_bottom_have_opposite_spins": false}, "structure": {"cell": {"a": 7.511, "c": 4.343}, "sites": [["La", "1a", 0, 0, 0], ["Np", "1d", "1/3", "2/3", 0.5], ["Cl", "3j", 0.0575, 0.4219, 0], ["Cl", "3k", 0.2785, 0.2505, 0.5]], "relaxed_in": "r²SCAN+U (U = 1 eV on Np)", "starting_structure": "a calculated one from the Open Quantum Materials Database"}, "ground_state": {"method": "r²SCAN+U", "program": "dft", "energy_above_hull_meV_per_atom": 1, "magnetic_order": "ferromagnetic", "kind_of_order_is_decided_in_this_method": false}, "notes_on_the_results": {"notes": ["Part of La 5d lies far down, among the s bands, which pull its lower mark down to −15.0 eV, and can pull its centre too, which comes out at −5.00 eV, so neither is given as a value.", "Part of Np 6d lies far down, among the s bands, which pull its lower mark down to −15.0 eV, and can pull its centre too, which comes out at −5.58 eV, so neither is given as a value.", "Energies are from the valence-band top, and states are counted down to −12 eV, or −17 for La 5d, Np 6d and Cl 3p. A shell may have gaps between its marks, so its centre is a mean and needn't be a level. Weight in a distant band can pull a mark far out, and the centre too.", "The remaining notes are on the crystal's structure and ground state.", "The magnetic order is undecided, since the lowest states are too close to rank with confidence.", "The gap depends on the order: in r²SCAN+U and on the same k-points, another state, with opposed spins and no net moment, has a gap that is 0.13 eV wider.", "An order of the f orbitals shifts atoms by up to 0.02 Å, which is averaged out in the structure that is given.", "The electrons with a U may settle in several states, and this is the lowest that a search found in this cell."]}, "run_times": {"this_property": ["r²SCAN+U single point with density of states (8 atoms, 96 k-points, 1,053-point k-mesh for the density of states, spin-polarised): 87 s on 16 vCPUs (Intel Xeon)."]}}